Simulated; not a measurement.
{"formula": "PuPt4Ag", "space_group": "F-43m", "property": "magnetic ground state among collinear orders", "method": {"name": "r²SCAN", "program": "dft", "known_error": "On compounds of Ce, Yb and the actinides in our tests, it told rightly whether a magnet has a net moment or is an antiferromagnet in 29 of 41, and gave moments to 30 of 43 that have no magnetic order."}, "notes": ["The moments are spins alone, and a site's is that within a sphere whose radius is about 0.4 of its atom's shortest bond.", "The values with spin–orbit coupling rest on a further run, with no atom moved and the spins started along c. All the others leave it out. A small change in an actinide's spin doesn't show that the coupling matters little.", "A partly filled 5f shell has several states in r²SCAN, and a calculation can end in one that is up to 0.1 eV per atom above the lowest, with another gap and another ranking of the magnetic orders. In our tests, r²SCAN's volumes for metals with moments on plutonium ran from 6% too small to 10% too large.", "The moments on plutonium are the spins alone, without the orbital moment, which opposes the spin and is usually as large or larger. The real moments on plutonium, and their order, may be quite different, and in many such metals they vanish. With five 5f electrons plutonium's real moment is about 1 μB at most, and with six it is zero, so a larger spin here doesn't mean a larger real moment.", "The fillings of the 5f orbitals in these states weren't compared, so some of the difference between them may not be a coupling of the spins.", "DFT can miss strong correlation in the 5f bands of plutonium, so the real states at the Fermi level may be quite different.", "r²SCAN can give a metal moments that are too large, or that the real one lacks, and can choose the wrong order."], "caution": "Some of these results are doubtful; see the notes after them.", "structure": {"cell": {"a": 7.563}, "sites": [["Pu", "4a", 0, 0, 0], ["Pt", "16e", 0.6245, 0.6245, 0.6245], ["Ag", "4c", 0.25, 0.25, 0.25]], "relaxed_in": "r²SCAN", "starting_structure": "a calculated one from the Open Quantum Materials Database"}, "values": {"magnetic_order": "antiferromagnetic", "kind_of_order_is_decided_in_this_method": true, "net_moment_μB_per_formula_unit": 0.0, "site_moments_μB": {"Pu": [4.76, -4.76], "Pt": [0.03, -0.03]}, "with_spin_orbit": {"sizes_of_spin_moments_μB": {"Pu": 4.39}}, "without_it_on_the_same_k_points": {"sizes_of_spin_moments_μB": {"Pu": 4.75}}, "list_of_orders_from_another_structure_or_filling": [{"order": "the ground state's order (spins opposed in half of the Pu–Pu pairs at 5.35 Å)", "energy_meV_per_magnetic_atom": -208}, {"order": "spins opposed in 2/3 of the Pu–Pu pairs at 5.35 Å", "energy_meV_per_magnetic_atom": -174}, {"order": "parallel spins", "energy_meV_per_magnetic_atom": 0}]}, "ground_state": {"method": "r²SCAN", "program": "dft", "energy_above_hull_meV_per_atom": 0}, "notes_on_the_results": {"notes": ["By their coarse meshes of k-points, the list's energies can be several meV off.", "Spins are opposed in half of the Pu–Pu pairs at 5.35 Å and in all at 7.56 Å. The spins form alternating (111) layers, 4.4 Å apart.", "This is the lowest state found from three collinear starts. The list's distances and energies, per Pu, are from rougher runs with fewer k-points, on the structure to which parallel spins first relaxed. With the two compared states relaxed and with the full k-points, this state lies 26 meV per Pu below parallel spins.", "Parallel spins gain 132 meV per Pu by a distortion that changes the crystal's symmetry, to which an opposed order led, and the comparison allows for that. Much of that gain may come from another filling of the f orbitals, and not from the atoms' moves.", "The list is from before parallel spins gained 132 meV per Pu, so its differences hold much of that gain, and aren't couplings of the spins."]}}